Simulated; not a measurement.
{"formula": "C2H16B9N", "space_group": "P2_1", "property": "relaxed structure and formation energy", "method": {"name": "r²SCAN+rVV10", "program": "dft", "known_error": "On molecular and organic crystals with hydrogen in our tests, none with a Hubbard U, it put 14 formation energies 0.1 eV per atom below their measured enthalpies, and made volumes 5% too small, on average. Its competing phases and elements may have used any of our builds. Put on one zero, their energies agreed within 0.13 meV per atom in nine of ten, but about one magnetic run in fifty ended in another state."}, "notes": ["The hull is built from a list of measured and predicted phases of these elements, in the same method. Most of those were relaxed by a learned potential and then loosely by DFT, which in a few left the potential's cell as it was.", "The formation energy leaves out zero-point energy, which matters with so much hydrogen.", "The cohesive energy is relative to free atoms, and not to free molecules.", "An organic compound can lie far above the hull and still keep, since its bonds change only over high barriers.", "The groups are judged by their atoms' distances, and leave out bonds to metals.", "A label such as C1 counts that element's sites, in the structure's order.", "The formation energy is relative to graphite, H₂ molecules, α-rhombohedral B and N₂ molecules.", "Our list of phases has no other structure of this formula, so none was compared.", "In a crystal of molecules, the gap in r²SCAN+rVV10 was typically 35 to 45% narrower than by G₀W₀ in our tests."], "values": {"formation_energy_eV_per_atom": -0.075, "energy_above_hull_meV_per_atom": 172, "cohesive_energy_eV_per_atom": 4.16, "band_gap_eV": 3.84, "gap_is_direct": false, "least_direct_gap_eV": 3.88, "density_g_per_cm3": 1.05, "volume_Å3_per_atom": 8.53, "magnetic_order": "none", "covalent_groups_of_non_metals_per_formula_unit": {"C2H16B9N": 1}, "dimensions_of_bonding": 0, "is_polar": true, "nearest_neighbours_Å": {"C–H": 1.09, "C–N": 1.15, "H–B": 1.19}, "neighbours": {"C1": "3 H at 1.09 Å and 1 C at 1.43 Å", "C2": "1 N at 1.15 Å and 1 C at 1.43 Å (N–C–C 180°)", "H1, H4, H5, H7, H8, H9, H11, H12, H13 and H16": "1 B at 1.19 to 1.21 Å", "H2, H3 and H6": "1 C at 1.09 Å", "H10, H14 and H15": "2 B at 1.29 to 1.39 Å (84 to 89° apart)", "B1, B2 and B3": "1 H at 1.19 Å and 5 B at 1.71 to 1.79 Å", "B4": "2 H at 1.19 and 1.31 Å (109° apart) and 4 B at 1.74 to 1.87 Å", "B5 and B7": "2 H (1 at 1.19 and 1 at 1.34 to 1.39 Å) (104 to 107° apart) and 4 B at 1.75 to 1.91 Å", "B6": "1 H at 1.19 Å, 1 N at 1.49 Å and 3 B (1 at 1.73, 1 at 1.84 and 1 at 1.88 Å)", "B8 and B9": "3 H at 1.19 to 1.35 Å and 3 B at 1.71 to 1.91 Å", "N": "1 C at 1.15 Å and 1 B at 1.49 Å (C–N–B 179°)"}, "lowest_mixture_of_other_formulas": [{"formula": "(NH4)2B12H12", "space_group": "Fm-3", "share_of_atoms": 0.6, "formation_energy_eV_per_atom": -0.274, "structure_is_from": "the Materials Project"}, {"formula": "CH4", "space_group": "I-43m", "share_of_atoms": 0.273, "formation_energy_eV_per_atom": -0.258, "structure_is_from": "the Materials Project"}, {"formula": "B13C2", "space_group": "R-3m", "share_of_atoms": 0.126, "formation_energy_eV_per_atom": -0.093, "structure_is_from": "the Materials Project"}, {"formula": "BN", "space_group": "P6_3/mmc", "share_of_atoms": 0.001, "formation_energy_eV_per_atom": -1.409, "structure_is_from": "the Materials Project"}], "energy_above_that_mixture_meV_per_atom": 172}, "measured": ["Measured at an unlisted temperature: a = 5.618 Å, b = 9.087 Å, c = 9.844 Å and β = 90.41° (Journal of the American Chemical Society, 2002; COD 4114902). The relaxed volume is 4.9% smaller. In the measured cell, the relaxed fractional coordinates put every atom but H within 0.14 Å of its measured place, and every H within 0.25 Å. A measured place of H is often rough, above all where it was found with X-rays, which hardly see H and put it too near the atom that it is bonded to.", "Measured: volume 8.97 Å³/atom (293 K, diffraction)."], "structure": {"cell": {"a": 5.502, "b": 8.905, "c": 9.754, "beta": 90.32}, "sites": [["C", "2a", 0.0124, -0.0002, 0.1721], ["C", "2a", 0.1161, 0.5, 0.7011], ["H", "2a", 0.0596, -0.0027, 0.631], ["H", "2a", 0.0682, 0.1143, 0.147], ["H", "2a", 0.1054, 0.4562, 0.9092], ["H", "2a", 0.1063, 0.6674, 0.1105], ["H", "2a", 0.0954, 0.3444, 0.1083], ["H", "2a", 0.1721, 0.9276, 0.1816], ["H", "2a", 0.1865, 0.7769, 0.4001], ["H", "2a", 0.2373, 0.2218, 0.3936], ["H", "2a", 0.2761, 0.1495, 0.7796], ["H", "2a", 0.3187, 0.9343, 0.8043], ["H", "2a", 0.4039, 0.7192, 0.8476], ["H", "2a", 0.4326, 0.0152, 0.9899], ["H", "2a", 0.4352, 1.0031, 0.5167], ["H", "2a", 0.443, 0.8207, 0.6591], ["H", "2a", 0.4719, 0.2032, 0.6453], ["H", "2a", 0.4863, 0.3178, 0.8373], ["B", "2a", 0.1455, 0.5011, 0.3304], ["B", "2a", 0.2393, 0.4038, 0.1822], ["B", "2a", 0.2418, 0.6048, 0.1872], ["B", "2a", 0.2955, 0.6709, 0.3582], ["B", "2a", 0.3155, 0.337, 0.3505], ["B", "2a", 0.3503, 0.5046, 0.4655], ["B", "2a", 0.4966, 0.5084, 0.1247], ["B", "2a", 0.4818, 0.1974, 0.7833], ["B", "2a", 0.4776, 0.8293, 0.7931], ["N", "2a", 0.2189, 0.5006, 0.5991]], "relaxed_in": "r²SCAN+rVV10", "before_relaxation": {"source": "a measured one from the Crystallography Open Database", "space_group": "P2_1", "cell": {"a": 5.618, "b": 9.087, "c": 9.844, "beta": 90.41}, "sites": [["C", "2a", 0.0154, 0, 0.1707], ["C", "2a", 0.112, 0.499, 0.7026], ["H", "2a", 0.045, 0.0138, 0.6315], ["H", "2a", 0.057, 0.0988, 0.143], ["H", "2a", 0.088, 0.4538, 0.899], ["H", "2a", 0.1, 0.6558, 0.129], ["H", "2a", 0.116, 0.3468, 0.109], ["H", "2a", 0.174, 0.9498, 0.183], ["H", "2a", 0.187, 0.7768, 0.403], ["H", "2a", 0.225, 0.2418, 0.396], ["H", "2a", 0.3, 0.1568, 0.783], ["H", "2a", 0.337, 0.9238, 0.799], ["H", "2a", 0.421, 0.7268, 0.836], ["H", "2a", 0.45, 0.0228, 0.9796], ["H", "2a", 0.462, 0.9958, 0.5135], ["H", "2a", 0.472, 0.8288, 0.658], ["H", "2a", 0.488, 0.2018, 0.645], ["H", "2a", 0.494, 0.3008, 0.832], ["B", "2a", 0.1435, 0.4966, 0.3348], ["B", "2a", 0.2344, 0.4022, 0.1913], ["B", "2a", 0.2358, 0.6007, 0.1887], ["B", "2a", 0.297, 0.6639, 0.3596], ["B", "2a", 0.302, 0.3356, 0.358], ["B", "2a", 0.3451, 0.5011, 0.4681], ["B", "2a", 0.4843, 0.5004, 0.1282], ["B", "2a", 0.4898, 0.1801, 0.7839], ["B", "2a", 0.4897, 0.8168, 0.7837], ["N", "2a", 0.2117, 0.4999, 0.6025]]}}, "notes_on_the_results": {"notes": ["DFT reaches this structure both by itself and after a learned potential has taken the relaxation's first steps. No distortion of lower symmetry was looked for, except any that an order of spins or orbitals brings, so the crystal may be unstable against one.", "The strongest bonds, judged by their lengths, form separate C₂H₁₆B₉N groups, and the shortest contact between those is H–H at 2.09 Å. Between atoms other than H it is C–B at 3.45 Å.", "The relaxed crystal is itself among the listed phases, and the Materials Project or the COD lists a sample in its space group.", "No moments survive from a start with parallel spins.", "The band gap is indirect, from the zone-boundary point k = (0.5, 0, 0) to the zone-boundary point k = (0.5, 0, −0.5). The least direct gap lies at a point near k = (0.46, 0, 0.41). Here k is in the reciprocal axes of the conventional cell."]}, "run_times": {"relaxation_and_ground_state": ["The learned potential PET-MAD, first guess at the structure, which DFT may not use (56 atoms): 36 s on 4 vCPUs (AMD EPYC).", "r²SCAN+rVV10 single point, 2 runs (56 atoms, 24 k-points, spin-polarised): 16 to 19 s each on 16 vCPUs (AMD EPYC).", "r²SCAN+rVV10 relaxation, 3 runs (56 atoms): from 19 s (12 k-points, 10 steps) to 34 s (24 k-points, 14 steps) on 16 vCPUs (AMD EPYC), summing to 73 s.", "r²SCAN+rVV10 single point with band energies, 3 runs (56 atoms, 24 k-points): from 16 s (bands at 35 k-points) to 24 s (bands at 43 k-points) on 16 vCPUs (AMD EPYC), summing to 64 s.", "Together these used 48 vCPU-minutes."]}}